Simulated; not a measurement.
{"series": "Bi through openings in monolayer GaS", "what_changes": "the opening", "about": "These values are gathered from the members' own records, and the series may have further members that aren't given here. A pair of members is compared in the methods that have both. The methods disagree on it if two put it in opposite orders, each by more than any stated margin, and it's otherwise too close to tell if one is within that margin. Signs are counted likewise. A percentage is null where the mean size is within the margin. Agreement between methods doesn't show that they're right.", "quantities": [{"quantity": "the barrier for one neutral atom to pass through, from where it lands on the upper face (0 where it falls into the opening; a low one can hide a deep trap, as it leaves out the energy to get away), in eV", "methods_and_checks": ["Plane-wave PAW DFT in our DFT code, on a neutral, free-standing sheet. r²SCAN+rVV10 (in TaS₂ and NbS₂, rev-vdW-DF2) relaxed the minima and paths, which the learned potential PET-MAD-S 1.6 proposed, and the other functionals are single points at its structures. The barriers are unchecked, as we found no measured one for a metal's passage through a known opening. Against related measurements, mostly on supported sheets or bulk crystals, r²SCAN+rVV10 missed two of our marks. Taking a top under the free atom's energy plus 0.3 eV as passable, it gave 4 of 5 reported outcomes (3 of them inferred with DFT's help), but not the only one that was blocked, Au at bilayer silica. For K on graphene it gave a binding 46% (0.46 eV) stronger, and a height just over 7% lower, than those on graphite, against marks of 25% and 7%. It met our marks on 6 bond lengths in graphene's holes (1.2% off on average; 4 are EXAFS fits of N-doped carbon powders) and on adatoms' sites and magnetism (5 of 6 right, but not Co's site). The search can miss a lower path or minimum. A second one, with other random starts and twice the effort, moved 5 of 58 random cases' barriers by over 0.1 eV: one down by 0.4 eV (53%), and four up by 8 to 14%. Another learned potential led DFT to a barrier over 0.1 eV lower in 2 of 27 (by 4 to 5%), and to such a deeper minimum in 1 of 28 (by 7% of its binding). Cells about twice as large moved 10 barriers by 0.05 eV on average (1.5% of their mean, but 45% of the smallest), and their binding energies by up to 7%, though the cases that depend most on the k-mesh weren't among them. In 4 cases VASP, on the same structures, differed by up to 0.02 eV in the barrier (at most 8%) and up to 0.13 eV in the binding energy (29% of that one)."], "members": [{"member": "no defect", "note": "In r²SCAN+rVV10 the cell's moment is 3 μB at the upper landing and 1 at the top, so the barrier assumes that the spin changes freely on the way.", "r²SCAN+rVV10": 3.53, "HSE06+rVV10": 3.19, "rev-vdW-DF2": 3.02, "RPBE": 3.58}, {"member": "one S vacancy in the upper face", "note": "The finer k-mesh moved r²SCAN+rVV10's binding energy from 2.21 to 2.53 eV, so it probably depends on the cell's size too. The finer k-mesh moved r²SCAN+rVV10's barrier from 4.27 to 4.53 eV, so it probably depends on the cell's size too.", "r²SCAN+rVV10": 4.53, "HSE06+rVV10": 4.36, "rev-vdW-DF2": 3.63, "RPBE": 3.74}], "agreement": {"margin": 0.1, "all methods": {"on_each_member's_sign": {"agree": 2, "disagree": 0}, "on_each_pair's_order": {"agree": 1, "disagree": 0}}, "HSE06+rVV10 against r²SCAN+rVV10": {"on_each_member's_sign": {"agree": 2, "disagree": 0}, "on_each_pair's_order": {"agree": 1, "disagree": 0}, "mean_difference": -0.255, "mean_absolute_difference_as_percent_of_the_mean_size": 6.3, "mean_absolute_difference_in_changes_between_members_as_percent_of_their_mean_size": 17.0}, "rev-vdW-DF2 against r²SCAN+rVV10": {"on_each_member's_sign": {"agree": 2, "disagree": 0}, "on_each_pair's_order": {"agree": 1, "disagree": 0}, "mean_difference": -0.705, "mean_absolute_difference_as_percent_of_the_mean_size": 17.5, "mean_absolute_difference_in_changes_between_members_as_percent_of_their_mean_size": 39.0}, "RPBE against r²SCAN+rVV10": {"on_each_member's_sign": {"agree": 2, "disagree": 0}, "on_each_pair's_order": {"agree": 1, "disagree": 0}, "mean_difference": -0.37, "mean_absolute_difference_as_percent_of_the_mean_size": 10.4, "mean_absolute_difference_in_changes_between_members_as_percent_of_their_mean_size": 84.0}}}, {"quantity": "the atom's binding energy in the deepest minimum that was found at the opening with the sheet's atoms in their places, from the free atom (positive where it binds), in eV", "methods_and_checks": ["Plane-wave PAW DFT in our DFT code, on a neutral, free-standing sheet. r²SCAN+rVV10 (in TaS₂ and NbS₂, rev-vdW-DF2) relaxed the minima and paths, which the learned potential PET-MAD-S 1.6 proposed, and the other functionals are single points at its structures. The barriers are unchecked, as we found no measured one for a metal's passage through a known opening. Against related measurements, mostly on supported sheets or bulk crystals, r²SCAN+rVV10 missed two of our marks. Taking a top under the free atom's energy plus 0.3 eV as passable, it gave 4 of 5 reported outcomes (3 of them inferred with DFT's help), but not the only one that was blocked, Au at bilayer silica. For K on graphene it gave a binding 46% (0.46 eV) stronger, and a height just over 7% lower, than those on graphite, against marks of 25% and 7%. It met our marks on 6 bond lengths in graphene's holes (1.2% off on average; 4 are EXAFS fits of N-doped carbon powders) and on adatoms' sites and magnetism (5 of 6 right, but not Co's site). The search can miss a lower path or minimum. A second one, with other random starts and twice the effort, moved 5 of 58 random cases' barriers by over 0.1 eV: one down by 0.4 eV (53%), and four up by 8 to 14%. Another learned potential led DFT to a barrier over 0.1 eV lower in 2 of 27 (by 4 to 5%), and to such a deeper minimum in 1 of 28 (by 7% of its binding). Cells about twice as large moved 10 barriers by 0.05 eV on average (1.5% of their mean, but 45% of the smallest), and their binding energies by up to 7%, though the cases that depend most on the k-mesh weren't among them. In 4 cases VASP, on the same structures, differed by up to 0.02 eV in the barrier (at most 8%) and up to 0.13 eV in the binding energy (29% of that one)."], "members": [{"member": "no defect", "r²SCAN+rVV10": 0.2, "HSE06+rVV10": 0.24, "rev-vdW-DF2": 0.24, "RPBE": -0.09}, {"member": "one S vacancy in the upper face", "note": "The finer k-mesh moved r²SCAN+rVV10's binding energy from 2.21 to 2.53 eV, so it probably depends on the cell's size too. The finer k-mesh moved r²SCAN+rVV10's barrier from 4.27 to 4.53 eV, so it probably depends on the cell's size too.", "r²SCAN+rVV10": 2.53, "HSE06+rVV10": 2.71, "rev-vdW-DF2": 2.44, "RPBE": 1.53}], "agreement": {"margin": 0.1, "all methods": {"on_each_member's_sign": {"agree": 1, "disagree": 0, "too_close_to_tell": 1}, "on_each_pair's_order": {"agree": 1, "disagree": 0}}, "HSE06+rVV10 against r²SCAN+rVV10": {"on_each_member's_sign": {"agree": 2, "disagree": 0}, "on_each_pair's_order": {"agree": 1, "disagree": 0}, "mean_difference": 0.11, "mean_absolute_difference_as_percent_of_the_mean_size": 8.1, "mean_absolute_difference_in_changes_between_members_as_percent_of_their_mean_size": 6.0}, "rev-vdW-DF2 against r²SCAN+rVV10": {"on_each_member's_sign": {"agree": 2, "disagree": 0}, "on_each_pair's_order": {"agree": 1, "disagree": 0}, "mean_difference": -0.025, "mean_absolute_difference_as_percent_of_the_mean_size": 4.8, "mean_absolute_difference_in_changes_between_members_as_percent_of_their_mean_size": 5.6}, "RPBE against r²SCAN+rVV10": {"on_each_member's_sign": {"agree": 1, "disagree": 0, "too_close_to_tell": 1}, "on_each_pair's_order": {"agree": 1, "disagree": 0}, "mean_difference": -0.645, "mean_absolute_difference_as_percent_of_the_mean_size": 47.3, "mean_absolute_difference_in_changes_between_members_as_percent_of_their_mean_size": 30.5}}}]}